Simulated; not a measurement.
{"formula": "GaAs", "space_group": "F-43m", "property": "a dopant's or impurity's charge states, levels and formation energy", "of": {"defect": "Re on Ga's site"}, "series": ["Guests on Ga's site in GaAs (F-43m)", "Re on Ga's site in different crystals"], "results": {"r²SCAN": {"method": {"name": "r²SCAN supercell at one k-point, searched from several starting structures in PBEsol, corrected for its size, and set against HSE06's band edges, with the energies of the states that are stable or nearly so from a larger supercell of 128 atoms at four k-points", "program": "VASP 6.6.1 for the supercells and the alignment of the band edges, and our DFT code for the host's permittivities, gap in HSE06 and competing phases, with our own scripts for the search, the relaxations and the size correction", "known_error": "As it's run here, against 33 measured levels of 4d and 5d metals on a site (21 in Si or Ge), this method was 0.18 eV off on average, or 14% of the gap (35% at worst), and mostly too high, where guessing mid-gap is 26% off. Any that it didn't find in the gap (5) count as at its edge. That passed our mark. The tests of the method as it's run here weren't blind: the calculation, and our rules for which values count, were refined after results on those cases had been seen, though nothing was fitted to them. Formation energies were checked only for 8 interstitial 3d metals in Si, and were 0.43 eV (16%) from measured ones on average, and mostly too low.", "formation_energies": "They are VASP's, all raised by 0.03 eV, which is our DFT code's difference from it on single points at a charge of 0, each with its own elements. That is because VASP's PAW files here are lighter."}, "values": {"host_band_gap_in_HSE06_eV": 1.36, "stable_charges": [1, 0], "transition_levels": [{"charges": "+1/0", "above_valence_band_eV": 0.27, "below_conduction_band_eV": 1.09}], "formation_energy_with_fermi_level_at_valence_band_top_eV": {"+2": 2.16, "+1": 2.1, "0": 2.37, "-1": 3.8, "-2": 5.5}, "formation_energy_with_fermi_level_in_mid_gap_eV": 2.37, "growth_for_these_energies": {"favours_the_defect": "most", "chemical_potentials_from_elements_at_0_K_eV": {"Re": 0.0, "Ga": -0.75}, "in_equilibrium_with": ["elemental Re", "solid Re₆As₁₃ (structure by analogy)"]}, "unpaired_electrons": {"+1": 1, "0": 0}}, "bader_charges": {"method": "Bader's partition of r²SCAN's density in our DFT code, on VASP's structures and spins, in units of e. They are usually much smaller than formal charges.", "by_the_cell's_charge": {"+1": {"guest": 0.49, "atom_that_it_replaces": 0.77, "nearest_neighbours": [{"element": "As", "count": 4, "mean_charge": -0.62, "in_the_perfect_crystal": -0.77}]}, "0": {"guest": 0.41, "atom_that_it_replaces": 0.77, "nearest_neighbours": [{"element": "As", "count": 4, "mean_charge": -0.63, "in_the_perfect_crystal": -0.77}]}}}, "second_code": {"method": "Our DFT code repeated the stable states in r²SCAN as single points on VASP's structures and spins, with its own PAW files and its own energies of the elements. It then searched each for a lower electronic state, with the spin free and the atoms held. The structures, the band edges, any change in a larger supercell and any hydrogen-like estimate are taken from the first calculation, so those aren't checked.", "levels_above_valence_band": {"(+1/0)": {"VASP_eV": 0.27, "dft_eV": 0.29, "difference_as_percent_of_the_gap": 1.2}}, "formation_energy_from_the_elements_in_mid_gap": {"VASP_eV": 3.09, "dft_eV": 3.12, "difference_as_percent": 1.0}, "search_by_charge": {"+1": "It found no state more than 0.05 eV lower.", "0": "It found no state more than 0.05 eV lower."}}, "g0w0": {"method": "Our DFT code ran G₀W₀ from r²SCAN, without spin–orbit coupling, on the host's own cell, with a k-mesh of 4×4×4, and on the defect's closed shells, with the supercell's 54 sites and one k-point. A closed shell's quasiparticle gives the level with the atoms held, and our own code corrects that for the cell's size, taking its charge as a point. VASP's energy of the relaxation that follows is added where an electron leaves, and subtracted where one arrives. A level that takes several electrons at once is the mean of its steps. These levels weren't converged in the cell's size or checked against measurements, and a d or f level can depend strongly on the functional from which G₀W₀ starts.", "host's_gap_eV": 1.41, "levels": {"(+1/0)": {"r²SCAN's_level_as_percent_of_HSE06's_gap": 20, "G₀W₀'s_level_above_its_valence_band_eV": 0.36, "as_percent_of_its_gap": 25, "steps": [{"from_charge": 0, "to_charge": 1, "G₀W₀'s_level_with_the_atoms_held_eV": 0.26, "r²SCAN's_relaxation_energy_eV": 0.08, "change_in_a_larger_supercell_eV": 0.02}]}}}}, "HSE06": {"method": {"name": "HSE06 supercell at one k-point, with the atoms relaxed from where r²SCAN left them after a search in PBEsol, and corrected for its size, with r²SCAN's changes of energy in a larger supercell of 128 atoms at four k-points", "program": "Our DFT code, after the semilocal runs in VASP 6.6.1, with our own scripts for the search, the relaxations and the size correction", "known_error": "As it's run here, against 33 measured levels of 4d and 5d metals on a site (21 in Si or Ge), this method was 0.12 eV off on average, or 10% of the gap (32% at worst), and mostly too high, where guessing mid-gap is 26% off. Any that it didn't find in the gap (6) count as at its edge. That passed our mark. The tests of the method as it's run here weren't blind: the calculation, and our rules for which values count, were refined after results on those cases had been seen, though nothing was fitted to them."}, "values": {"host_band_gap_eV": 1.36, "stable_charges": [1, 0], "transition_levels": [{"charges": "+1/0", "above_valence_band_eV": 0.25, "below_conduction_band_eV": 1.11}], "capture_of_a_carrier": {"check_of_the_relaxation_energy": {"method": "r²SCAN in VASP, on its own structures, corrected for each cell's size", "in_the_first_supercell_at_one_k_point_eV": 0.11, "in_128_atoms_with_four_k_points_eV": 0.07}, "charge_before": 1, "captures": "electron", "zero_phonon_line_eV": 1.11, "relaxation_energy_eV": 0.08, "mean_phonon_energy_meV": null, "huang_rhys_factor": null, "classical_barrier_to_nonradiative_capture_eV": null, "emission_peak_if_radiative_eV": 1.03, "emission_width_at_300_K_eV": 0.15}}}, "DD-RSH-CAM": {"method": {"name": "DD-RSH-CAM supercell at one k-point, with the atoms relaxed from where r²SCAN left them after a search in PBEsol, and corrected for its size, with r²SCAN's changes of energy in a larger supercell of 128 atoms at four k-points", "program": "Our DFT code, after the semilocal runs in VASP 6.6.1, with our own scripts for the search, the relaxations and the size correction", "known_error": "As it's run here, against 31 measured levels of 4d and 5d metals on a site (21 in Si or Ge), this method was 0.17 eV off on average, or 13% of the gap (32% at worst), and mostly too high, where guessing mid-gap is 25% off. Any that it didn't find in the gap (6) count as at its edge. That passed our mark. It gave no value for 2 more. The tests of the method as it's run here weren't blind: the calculation, and our rules for which values count, were refined after results on those cases had been seen, though nothing was fitted to them."}, "values": {"host_band_gap_eV": 1.57, "stable_charges": [1, 0, -1], "transition_levels": [{"charges": "+1/0", "above_valence_band_eV": 0.28, "below_conduction_band_eV": 1.29}, {"charges": "0/-1", "above_valence_band_eV": 1.51, "below_conduction_band_eV": 0.06}], "capture_of_a_carrier": {"check_of_the_relaxation_energy": {"method": "r²SCAN in VASP, on its own structures, corrected for each cell's size", "in_the_first_supercell_at_one_k_point_eV": 0.11, "in_128_atoms_with_four_k_points_eV": 0.07}, "charge_before": 1, "captures": "electron", "zero_phonon_line_eV": 1.29, "relaxation_energy_eV": 0.1, "mean_phonon_energy_meV": null, "huang_rhys_factor": null, "classical_barrier_to_nonradiative_capture_eV": null, "emission_peak_if_radiative_eV": 1.2, "emission_width_at_300_K_eV": 0.17}}}}, "formation_energy_from_the_elements_in_mid_gap": {"about": "The guest comes from its element at 0 K, and any atom that it replaces returns to its own, so no compound limits their chemical potentials. The Fermi level is in the middle of HSE06's gap, and each method has its own lowest charge there. The elements have r²SCAN's structures and magnetic orders in each method, but for weak moments and moves worth under 0.05 eV, and any change that r²SCAN found in a larger supercell is added in each. Unless it's noted otherwise, the r²SCAN and rev-vdW-DF2 values are VASP's, shifted by our DFT code's difference from it on single points in r²SCAN. The HSE06 value comes from the same code and supercells as its levels, with no dispersion forces. The rev-vdW-DF2 value comes from single points in VASP on r²SCAN's structures and spins, at each charge within 0.5 eV of the lowest in r²SCAN. HSE06's and rev-vdW-DF2's formation energies haven't been checked against measurements. HSE06's value rests on elemental Re, and a hybrid is poorly suited to a metal with partly filled d bands.", "r²SCAN": {"program": "VASP, shifted towards our DFT code", "charge": 0, "energy_eV": 3.12}, "HSE06": {"program": "our DFT code", "charge": 0, "energy_eV": 3.19, "by_charge_with_fermi_level_at_valence_band_top_eV": {"+1": 2.94, "0": 3.19}}, "rev-vdW-DF2": {"program": "VASP, shifted towards our DFT code", "charge": 0, "energy_eV": 3.15}, "agreement": {"on_the_sign": "they agree", "spread_eV": 0.07, "spread_as_percent_of_the_mean_size": 2}}, "explaining_quantities": {"about": "These are for the first supercell, and the charges that came out stable, except those whose energy is only an estimate. Each functional relaxes from the last one's structure, and stops once it's predicted to gain under 8 meV more (16 in r²SCAN, after its first step), so distances may be a few hundredths of an Å off its own minimum, or still the last one's. One k-point can split bonds that should be equal, by as much as 6% for a soft centre in a narrow gap, and so a splitting of that size doesn't show a real distortion. A guest's move off its site may be false too. Orbitals are Kohn–Sham ones at the supercell's one k-point, which misses the band edges, and count from that functional's own valence-band top with no correction for the cell's charge, so they aren't transition levels. The nearest atoms needn't all be bonded.", "host_band_edges_on_r²SCAN's_structure_with_the_mean_potentials_aligned": {"r²SCAN": {"valence_band_top_eV": 0.0, "conduction_band_bottom_eV": 0.93}, "HSE06": {"valence_band_top_eV": -0.17, "conduction_band_bottom_eV": 1.19}}, "host_static_permittivity_in_r²SCAN_principal_values": [13.6, 13.6, 13.6], "r²SCAN": {"moments_and_shares": "within VASP's atomic spheres", "nearest_atoms_of_the_replaced_atom_Å": {"As": [2.45, 2.45, 2.45, 2.45]}, "by_charge": {"+1": {"nearest_atoms_Å": {"As": [2.42, 2.42, 2.42, 2.42]}, "guest_off_its_site_Å": 0.05, "largest_move_of_a_host_atom_Å": 0.07, "the_cell's_moment_μB": 1, "moment_on_the_guest_μB": 0.74, "highest_filled_orbital": {"eV": -0.02, "percent_on_the_guest": 63}, "lowest_empty_orbital": {"eV": 0.32, "percent_on_the_guest": 65}}, "0": {"nearest_atoms_Å": {"As": [2.4, 2.4, 2.41, 2.42]}, "guest_off_its_site_Å": 0.03, "largest_move_of_a_host_atom_Å": 0.06, "the_cell's_moment_μB": 0, "highest_filled_orbital": {"eV": 0.13, "percent_on_the_guest": 63}, "lowest_empty_orbital": {"eV": 1.12, "percent_on_the_guest": 48}}}}, "HSE06": {"moments_and_shares": "Hirshfeld's and Voronoi's, in our DFT code", "nearest_atoms_of_the_replaced_atom_Å": {"As": [2.45, 2.45, 2.45, 2.45]}, "by_charge": {"+1": {"nearest_atoms_Å": {"As": [2.4, 2.4, 2.4, 2.4]}, "guest_off_its_site_Å": 0.06, "largest_move_of_a_host_atom_Å": 0.09, "the_cell's_moment_μB": 1, "moment_on_the_guest_μB": 0.74, "highest_filled_orbital": {"eV": -0.26, "percent_on_the_guest": 39}, "lowest_empty_orbital": {"eV": 0.77, "percent_on_the_guest": 50}}, "0": {"nearest_atoms_Å": {"As": [2.38, 2.39, 2.4, 2.4]}, "guest_off_its_site_Å": 0.03, "largest_move_of_a_host_atom_Å": 0.07, "the_cell's_moment_μB": 0, "highest_filled_orbital": {"eV": -0.07, "percent_on_the_guest": 43}, "lowest_empty_orbital": {"eV": 1.51, "percent_on_the_guest": 33}}}}, "DD-RSH-CAM": {"moments_and_shares": "Hirshfeld's and Voronoi's, in our DFT code", "nearest_atoms_of_the_replaced_atom_Å": {"As": [2.45, 2.45, 2.45, 2.45]}, "by_charge": {"+1": {"nearest_atoms_Å": {"As": [2.4, 2.4, 2.4, 2.4]}, "guest_off_its_site_Å": 0.06, "largest_move_of_a_host_atom_Å": 0.09, "the_cell's_moment_μB": 1, "moment_on_the_guest_μB": 0.79, "highest_filled_orbital": {"eV": -0.25, "percent_on_the_guest": 37}, "lowest_empty_orbital": {"eV": 0.89, "percent_on_the_guest": 49}}, "0": {"nearest_atoms_Å": {"As": [2.39, 2.39, 2.4, 2.4]}, "guest_off_its_site_Å": 0.04, "largest_move_of_a_host_atom_Å": 0.08, "the_cell's_moment_μB": 0, "highest_filled_orbital": {"eV": -0.1, "percent_on_the_guest": 41}, "lowest_empty_orbital": {"eV": 1.6, "percent_on_the_guest": 33}}, "-1": {"nearest_atoms_Å": {"As": [2.37, 2.37, 2.39, 2.4]}, "guest_off_its_site_Å": 0.1, "largest_move_of_a_host_atom_Å": 0.14, "the_cell's_moment_μB": 1, "moment_on_the_guest_μB": 0.55, "highest_filled_orbital": {"eV": 0.78, "percent_on_the_guest": 35}, "lowest_empty_orbital": {"eV": 1.9, "percent_on_the_guest": 27}}}}}, "structure": {"host": {"relaxed_in": "r²SCAN", "relaxed_by": "our DFT code", "cell": {"a": 5.668}, "sites": [["Ga", "4a", 0, 0, 0], ["As", "4c", 0.25, 0.25, 0.25]], "starting_structure": "a measured one from the Crystallography Open Database"}, "defect_in_r²SCAN": {"supercell_vectors_Å": [[-8.502, 0.0, 8.502], [0.0, 8.502, 8.502], [-8.502, 8.502, 0.0]], "the_16_nearest_atoms_from_the_guest_by_charge_Å": {"+1": [["As", 1.37, 1.43, 1.38], ["As", 1.41, -1.37, -1.4], ["As", -1.38, 1.42, -1.38], ["As", -1.43, -1.36, 1.4], ["Ga", 0.03, -2.8, 2.85], ["Ga", 2.86, -2.81, 0.03], ["Ga", -0.05, -2.8, -2.86], ["Ga", -2.86, -2.8, -0.04], ["Ga", 2.84, 0.04, 2.85], ["Ga", 2.84, 0.08, -2.85], ["Ga", -2.85, 0.04, -2.85], ["Ga", -2.86, 0.08, 2.85], ["Ga", 2.83, 2.9, -0.04], ["Ga", -2.84, 2.9, 0.03], ["Ga", -0.05, 2.91, 2.85], ["Ga", 0.03, 2.91, -2.86]], "0": [["As", -1.39, -1.38, 1.39], ["As", 1.39, -1.37, -1.39], ["As", 1.39, 1.41, 1.38], ["As", -1.38, 1.41, -1.39], ["Ga", 0.01, -2.81, 2.84], ["Ga", -2.84, -2.81, -0.02], ["Ga", 2.84, -2.81, 0.01], ["Ga", -0.01, -2.81, -2.85], ["Ga", -2.83, 0.04, 2.83], ["Ga", 2.84, 0.03, 2.83], ["Ga", 2.84, 0.04, -2.84], ["Ga", -2.84, 0.03, -2.85], ["Ga", -0.01, 2.87, 2.83], ["Ga", -2.83, 2.86, 0.01], ["Ga", 2.84, 2.87, -0.02], ["Ga", 0.01, 2.87, -2.84]]}}}, "notes": {"on all the methods": ["Charges from +4 to −4 were calculated, in a supercell of 54 atoms whose images lie 12.0 Å apart. There, at one mean-value k-point, away from Γ, VASP relaxed 56 defect structures with PBEsol, and then, with r²SCAN, the best at each charge that the defect held. A relaxation stops, often at its first step in the second functional, once it is predicted to gain under 4 meV more in the first or 8 meV in the second (16 after its first step), and that gain is counted. One that runs out of steps may have up to 50 meV left. The size correction (after Kumagai and Oba) uses a static permittivity of 13.6. Of the structures in PBEsol, 20 began from random distortions, at charges of +2, +1, 0, −1 and −2. Where PBEsol left other forms near the best there, the lowest few were relaxed in r²SCAN too. That stage found no clearly lower state that is counted.", "Only the nearest neighbours are listed, so longer bonds may be left out.", "Every value leaves out spin–orbit coupling, which in r²SCAN narrows the host's gap by 0.11 eV (11%). It is strong in the 5d shell of Re, so any level or spin that involves that shell is less sure.", "The host was relaxed with its symmetry kept. On a coarser k-mesh that both codes took, VASP's gap with the supercell's PAW files differs from our DFT code's in HSE06 by −0.016 eV (−1.2%), and in DD-RSH-CAM by −0.075 eV (−4.7%). The conduction-band bottom is set by our DFT code's gap, so depths below it from VASP's cells would change by as much against VASP's own.", "DD-RSH-CAM's share of exact exchange comes from the electronic permittivity in r²SCAN, and wasn't made self-consistent. Fitted to the screening in the random-phase approximation on r²SCAN's bands, its inverse range is 1.20 Å⁻¹.", "The search can still miss a lower structure. In 91 settled defects of a random sample, twelve further random starting structures at each charge that they held lowered the least energy at some Fermi level by over 0.1 eV in 11, in r²SCAN's first supercell. The median of those falls was 0.4 eV (17% of the gap), and the largest 1.9 eV. Counting unstable charges too, 27 of 424 states fell by over 0.1 eV. This record's values include no such further random structures.", "To scale any error here, 0.1 eV is 7.4% of this crystal's gap in HSE06. The tests and other runs of ours that the methods' notes cite mostly used earlier builds of the programs."], "on r²SCAN": ["Aligned by the mean electrostatic potential, HSE06's valence-band top lies 0.17 eV below r²SCAN's, and its conduction-band bottom 0.25 eV above r²SCAN's, whose gap is 0.93 eV with the supercell's settings. Unless it is said below, a deep level stays put while those edges move, so its depth changes by that edge's shift.", "With r²SCAN, VASP also relaxed the states that are stable or nearly so in a larger supercell, of 128 atoms whose images lie 16.0 Å apart, and corrected them likewise. That changed their energies by −0.01 eV at +2, +0.03 eV at +1, +0.05 eV at 0 and +0.25 eV at −1. In that cell they and the perfect crystal were last relaxed with four k-points in place of one, which by itself changed their energies by up to 0.12 eV. The results include those changes, while the structures and the relaxation that follows a capture are the first cell's. Any other charge takes the change of the nearest one that was repeated. Counting from the valence-band top, the first cell alone gave (+1/0) at 0.25 eV; (0/−1) at 1.23 eV.", "No negative state was found to be stable in the gap (though the crossing (0/−1) lies only 0.07 eV inside the conduction band).", "At a charge of +1, with one unpaired electron and 78% of the atoms' spin on one Re, it has 4 As at 2.42 Å, where Ga had 4 As at 2.45 Å. At a charge of 0, it has 4 As at 2.41 Å, where Ga had 4 As at 2.45 Å.", "The atoms then move, by 1.1 amu^½ Å in mass-weighted distance, and give 0.11 eV to phonons, so the emission peaks at 0.97 eV. Of that relaxation, 0.02 eV is the correction for the cell's size, mostly for the ions' polarisation beyond it. The motion and its forces are only those within the cell. By the forces that set off that motion, the phonons' mean energy is 25 meV, and so the Huang–Rhys factor is 4.6. That makes the band 0.13 eV wide at half its height in the cold, and 0.19 eV at 300 K. The two states' parabolas cross 2.1 eV up, which is the classical barrier to capture without light. Any error in HSE06's gap passes into these energies. Stiff modes rule the phonons' mean energy, so the Huang–Rhys factor is a lower bound. This isn't the light of a transition within Re's own d or f shells, which wasn't calculated. In our tests of an earlier version of this method in GaN, emission peaks were 0.15 to 0.9 eV too low, or 4 to 26% of its gap.", "Where Re has a partly filled d or f shell, its levels are less sure, since r²SCAN misplaces such a shell.", "With the Fermi level at the valence-band top, the formation energy is 8.06 eV at a charge of −3 and 10.92 eV at −4. By these runs those charges are never stable, and in a larger cell the defect may not keep them.", "No formation energy is given at a charge of +4, where the spin that lay lowest in PBEsol had some of its charge in a band, so that the one that was kept may be an excited state.", "The chemical potentials rest on energies at 0 K in r²SCAN, by our DFT code, of the elements, the host and any competing phases, each relaxed within its symmetry and searched for lower magnetic states in small cells. Those phases were picked from lists of known and predicted crystals by earlier calculations and learned potentials' estimates, so one may have been missed. Unmeasured cells that seem to be only the host with a little of the guest weren't counted.", "The potentials depend on a compound of which our lists have no measured structure. If it isn't really so stable, the defect would usually cost less."], "on HSE06": ["Our DFT code then relaxed the perfect cell and twelve of the defect's structures in HSE06, on the same lattice. The perfect cell's atoms hardly moved. The valence-band top is the perfect cell's highest level, moved by HSE06's step from its k-point to the true top, and the gap of 1.4 eV is HSE06's by our DFT code.", "At each structure's end our DFT code searched for a lower electronic state, with the net spin free. The atoms were held in that search, so it can miss a state that is lower only once they have moved. At a charge of +4 it found a state 0.33 eV lower, with a net moment of 2.0 μB, which isn't counted, since a carrier is in a band or a wide orbital there, which gains too much by exchange with itself in so small a cell.", "With r²SCAN, VASP also relaxed the states that are stable or nearly so in a larger supercell, of 128 atoms whose images lie 16.0 Å apart, and corrected them likewise. That changed their energies by −0.01 eV at +2, +0.03 eV at +1, +0.05 eV at 0 and +0.25 eV at −1. In that cell they and the perfect crystal were last relaxed with four k-points in place of one, which by itself changed their energies by up to 0.12 eV. HSE06 wasn't run in that cell, and its energies at those charges are given the same changes. Any other charge takes the change of the nearest one that was repeated.", "As the Fermi level rises through the gap, the defect's charge goes from +1 to 0. (+1/0) lies 0.25 eV above the valence-band top and 1.11 eV below the conduction-band bottom. No negative state was found to be stable in the gap (though the crossing (0/−1) lies only 0.11 eV inside the conduction band).", "Counting from the valence-band top, the study from r²SCAN's energies, in the same gap, has (+1/0) at 0.27 eV.", "At a charge of +1, with one unpaired electron and 73% of the atoms' spin on one Re, it has 4 As at 2.40 Å, where Ga had 4 As at 2.45 Å. At a charge of 0, it has 4 As at 2.39 Å, where Ga had 4 As at 2.45 Å.", "The defect's own relaxation in HSE06 gained 0.02 eV at +4, 0.01 eV at +2, 0.01 eV at +1, 0.01 eV at 0, 0.01 eV at −1, 0.01 eV at −2, 0.01 eV at −3 and 0.02 eV at −4.", "At a charge of +1 the defect can capture an electron from the conduction-band bottom, which frees 1.11 eV. The atoms then move, by 1.2 amu^½ Å in mass-weighted distance, and give 0.08 eV to phonons, so the emission peaks at 1.03 eV. Of that relaxation, 0.02 eV is the correction for the cell's size, mostly for the ions' polarisation beyond it. The motion and its forces are only those within the cell. They relax too little within the cell for the phonons' energy to be told from noise, but by a classical estimate the band is 0.15 eV wide at half its height at 300 K. As it came, that energy is 26 meV, for a Huang–Rhys factor of 3.1, which is only for information. The two states' parabolas cross 3.3 eV up, which is the classical barrier to capture without light. Any error in HSE06's gap passes into these energies. This isn't the light of a transition within Re's own d or f shells, which wasn't calculated. With so little relaxation the barrier can't be told from noise either. This hybrid's light, as it's calculated here, wasn't checked against measurement.", "Where Re has a partly filled d or f shell, its levels are less sure, since its starting structures and spins come from semilocal functionals, and a hybrid too can misplace such a shell."], "on DD-RSH-CAM": ["Our DFT code then relaxed the perfect cell and twelve of the defect's structures in DD-RSH-CAM, on the same lattice. The perfect cell's atoms hardly moved. The valence-band top is the perfect cell's highest level, moved by DD-RSH-CAM's step from its k-point to the true top, and the gap of 1.6 eV is DD-RSH-CAM's by our DFT code. DD-RSH-CAM's share of exact exchange falls from 100% at short range to 9% at long range, which is the inverse of the crystal's electronic permittivity, and is half way between at 0.4 Å.", "At each structure's end our DFT code searched for a lower electronic state, with the net spin free. The atoms were held in that search, so it can miss a state that is lower only once they have moved. For the states that count it found none more than 0.03 eV lower.", "With r²SCAN, VASP also relaxed the states that are stable or nearly so in a larger supercell, of 128 atoms whose images lie 16.0 Å apart, and corrected them likewise. That changed their energies by −0.01 eV at +2, +0.03 eV at +1, +0.05 eV at 0 and +0.25 eV at −1. In that cell they and the perfect crystal were last relaxed with four k-points in place of one, which by itself changed their energies by up to 0.12 eV. DD-RSH-CAM wasn't run in that cell, and its energies at those charges are given the same changes. Any other charge takes the change of the nearest one that was repeated.", "As the Fermi level rises through the gap, the defect's charge goes from +1 to 0, then −1. (+1/0) lies 0.28 eV above the valence-band top and 1.29 eV below the conduction-band bottom. (0/−1) lies 1.51 eV above the valence-band top and 0.06 eV below the conduction-band bottom.", "Counting from the valence-band top, the study from r²SCAN's energies, in HSE06's gap of 1.4 eV, has (+1/0) at 0.27 eV.", "At a charge of +1, with one unpaired electron and 76% of the atoms' spin on one Re, it has 4 As at 2.40 Å, where Ga had 4 As at 2.45 Å. At a charge of 0, it has 4 As at 2.39 Å, where Ga had 4 As at 2.45 Å. At a charge of −1, with one unpaired electron and 54% of the atoms' spin on one Re, it has 4 As at 2.37 to 2.40 Å, where Ga had 4 As at 2.45 Å.", "In DD-RSH-CAM some of the charge is in a band at a charge of +4, so that state is left out.", "The defect's own relaxation in DD-RSH-CAM gained 0.01 eV at +2, 0.01 eV at +1, 0.01 eV at 0, 0.01 eV at −1, 0.02 eV at −2, 0.02 eV at −3 and 0.04 eV at −4.", "At a charge of +1 the defect can capture an electron from the conduction-band bottom, which frees 1.29 eV. The atoms then move, by 1.2 amu^½ Å in mass-weighted distance, and give 0.10 eV to phonons, so the emission peaks at 1.20 eV. Of that relaxation, 0.02 eV is the correction for the cell's size, mostly for the ions' polarisation beyond it. The motion and its forces are only those within the cell. They relax too little within the cell for the phonons' energy to be told from noise, but by a classical estimate the band is 0.17 eV wide at half its height at 300 K. As it came, that energy is 26 meV, for a Huang–Rhys factor of 3.8, which is only for information. The two states' parabolas cross 3.7 eV up, which is the classical barrier to capture without light. Any error in DD-RSH-CAM's gap passes into these energies. This isn't the light of a transition within Re's own d or f shells, which wasn't calculated. With so little relaxation the barrier can't be told from noise either. This hybrid's light, as it's calculated here, wasn't checked against measurement.", "Where Re has a partly filled d or f shell, its levels are less sure, since its starting structures and spins come from semilocal functionals, and a hybrid too can misplace such a shell.", "The level (0/−1) lies so near the conduction-band bottom that the charge −1 may not be stable."]}, "run_times": ["HSE06 single point, with a search for lower states, in our DFT code (54 atoms): 16 s on one H100.", "HSE06 relaxation, with a search for lower states, in our DFT code (54 atoms): 10 s on one H100.", "HSE06 band edges of the host in our DFT code (2 atoms): 6 s on 16 vCPUs (AMD EPYC).", "HSE06 relaxation, with a search for lower states, in our DFT code, 12 runs (54 atoms): 17 to 38 s each on one H200.", "DD-RSH-CAM single point, with a search for lower states, in our DFT code (54 atoms): 23 s on one H100.", "DD-RSH-CAM relaxation, with a search for lower states, in our DFT code (54 atoms): 14 s on one H100.", "DD-RSH-CAM band edges of the host in our DFT code (2 atoms): 8 s on 16 vCPUs (AMD EPYC).", "DD-RSH-CAM relaxation, with a search for lower states, in our DFT code, 12 runs (54 atoms): 26 to 71 s each on one H200.", "HSE06 single point, with a search for lower states, in our DFT code (54 atoms): 9 s on one H200.", "DD-RSH-CAM single point, with a search for lower states, in our DFT code (54 atoms): 11 s on one H200.", "HSE06 single point of a reference in our DFT code, 2 runs (2 to 4 atoms): 20 to 31 s each on 8 vCPUs (AMD EPYC).", "r²SCAN single point, with a search for lower states, in our DFT code, 3 runs (54 atoms): 36 to 146 s each on 8 vCPUs (AMD EPYC).", "r²SCAN single point of a reference in our DFT code, 2 runs (2 to 4 atoms): 3 to 13 s each on 8 vCPUs (AMD EPYC, Intel Xeon).", "G₀W₀ of the host in our DFT code (2 atoms): 7 s on 16 vCPUs (AMD EPYC).", "G₀W₀ of a doped supercell in our DFT code (54 atoms): 146 s on 16 vCPUs (Intel Xeon)."]}